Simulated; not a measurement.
{"title": "Cr dissolved in CsCl-type RuSi", "series": ["Cr in silicides, between the sites", "Cr in silicides, on a metal's site", "Cr in silicides, on a non-metal's site", "Guests in CsCl-type RuSi, between the sites", "Guests in CsCl-type RuSi, on the Ru site", "Guests in CsCl-type RuSi, on the Si site"], "method": "Plane-wave PAW DFT in our DFT code, in a neutral periodic cell of the ideal crystal, of fixed size, at 0 K, with no zero-point energy or spin–orbit coupling. The learned potential PET-OMat-S 1.0 proposed starting structures, and gives none of the values. r²SCAN relaxed them with quicker settings: a 2×2×2 k-mesh, a smearing of 0.2 eV, coarser grids, larger cores for a host's late metals, and plane waves that fade out around 390 eV. r²SCAN's energies are single points at those structures, on a 6×6×6 mesh (interpolated from a coarser one) with that cutoff at 510 eV and a search for lower electronic and magnetic states, and are extrapolated from a smearing of 0.1 eV to none. PBEsol, RPBE and optB86b-vdW gave single points on the coarse mesh, with spin only where r²SCAN has moments and with those structures stretched to each one's own lattice, and take r²SCAN's correction for the mesh.", "definitions": "A solution energy is that of putting one guest atom in the crystal, and is positive where that costs energy. The guest comes from body-centred cubic Cr, begun antiferromagnetic, whose atoms' moments, in μB, are 2.5 in r²SCAN, 0.0 in PBEsol, 1.4 in RPBE and 0.8 in optB86b-vdW. A removed host atom goes to a reservoir at either of two limits. Each is where the host meets that pure element (hexagonal close-packed Ru; diamond-cubic Si) or, if that comes first, where the other element's vacancies cost nothing. Each method has its own limits, which are named as in r²SCAN. These are outer bounds, which ignore antisites, the host's other compounds and any that the guest would form. A relaxation volume is by how much the defect would swell a free crystal, from the cell's pressure. The strain energy is roughly what that swelling would take off the solution energy, and hasn't been taken off. A route's highest saddle includes the making of any vacancy, and so is its activation energy in equilibrium, along its easiest direction. Routes and sites that aren't listed aren't compared, and may be lower.", "known_errors": "These solution energies haven't been checked against measurements. Interstitials' barriers in compounds haven't been checked against measurements. In compounds, activation energies were on average 51% off the measured ones, and 9 of 10 were too high. That misses our mark for the values. In tests, a final mesh 1.6 times as dense moved 9 solution energies by 0.03 eV on average (0.9% of their size, and 0.06 eV at most). Cells of twice the size moved 15 solution energies by 0.05 eV on average (1.4% of their size, and 0.19 eV at most). VASP in our DFT code's place moved 9 solution energies by 0.01 eV on average (0.3% of their size, and 0.03 eV at most).", "doubts": ["Some of these results are doubtful; see the notes after them."], "host": {"name": "CsCl-type RuSi", "structure": "CsCl type", "space_group": "Pm-3m (221)", "r²SCAN lattice constants, Å": [2.914, 2.914, 2.914], "r²SCAN bulk modulus, GPa": 279, "supercell": "108 sites, at least 12.36 Å from their images", "formation energy, eV per atom": {"r²SCAN": -0.65, "PBEsol": -0.71, "RPBE": -0.6, "optB86b-vdW": -0.59}, "r²SCAN mean Bader charges, e": {"Ru": -0.78, "Si": 0.78}, "r²SCAN chemical potentials, in eV from the pure elements'": {"Si-rich": {"Ru": -1.3, "Si": 0.0}}}, "sites": {"on the Ru site": {"solution energy, eV": {"against pure Ru": {"r²SCAN": 1.02, "PBEsol": 0.77, "RPBE": 0.85, "optB86b-vdW": 0.77}, "Ru-rich (where Si vacancies cost nothing)": {"PBEsol": 0.26, "RPBE": 0.12, "optB86b-vdW": 0.19}, "Si-rich": {"r²SCAN": -0.28, "PBEsol": -0.66, "RPBE": -0.35, "optB86b-vdW": -0.41}}, "in r²SCAN": {"guest's nearest atoms' distances, Å": {"Si": [2.45, 2.45, 2.45, 2.45, 2.45, 2.45, 2.45, 2.45], "Ru": [2.95, 2.95, 2.95, 2.95, 2.95, 2.95]}, "guest's Bader volume, Å³": 10.1, "guest's moment, μB": 0.0, "relaxation volume, Å³": -3.2, "those distances in the perfect crystal, Å": {"Si": [2.52, 2.52, 2.52, 2.52, 2.52, 2.52, 2.52, 2.52], "Ru": [2.91, 2.91, 2.91, 2.91, 2.91, 2.91]}, "guest's distance from the site, Å": 0.0, "largest move of a host atom, Å": 0.07, "atoms around the guest (x y z from it, Å)": "Si 1.42 -1.41 1.41; Si -1.42 -1.41 1.41; Si -1.41 1.42 1.41; Si 1.41 1.42 1.41; Si 1.42 -1.41 -1.41; Si -1.41 -1.41 -1.41; Si 1.42 1.42 -1.41; Si -1.41 1.42 -1.41; Ru 0.00 2.95 0.00; Ru 0.00 -2.95 0.00; Ru -2.95 0.00 0.00; Ru 0.00 0.00 -2.95; Ru 2.95 0.00 0.00; Ru 0.00 0.00 2.95"}}, "on the Si site": {"solution energy, eV": {"against pure Si": {"r²SCAN": 0.56, "PBEsol": 1.26, "RPBE": 0.86, "optB86b-vdW": 0.97}, "Ru-rich (where Si vacancies cost nothing)": {"PBEsol": 0.34, "RPBE": 0.39, "optB86b-vdW": 0.37}, "Si-rich": {"r²SCAN": 0.56, "PBEsol": 1.26, "RPBE": 0.86, "optB86b-vdW": 0.97}}, "in r²SCAN": {"guest's nearest atoms' distances, Å": {"Ru": [2.56, 2.56, 2.56, 2.56, 2.56, 2.56, 2.56, 2.56], "Si": [2.88, 2.88, 2.88, 2.88, 2.88, 2.88]}, "guest's Bader charge, e": 0.95, "guest's Bader volume, Å³": 8.9, "guest's moment, μB": 2.53, "relaxation volume, Å³": 1.0, "those distances in the perfect crystal, Å": {"Ru": [2.52, 2.52, 2.52, 2.52, 2.52, 2.52, 2.52, 2.52], "Si": [2.91, 2.91, 2.91, 2.91, 2.91, 2.91]}, "guest's distance from the site, Å": 0.0, "largest move of a host atom, Å": 0.04, "strain energy of the fixed cell, eV": 0.0, "atoms around the guest (x y z from it, Å)": "Ru -1.48 -1.48 -1.48; Ru -1.48 1.48 1.48; Ru -1.48 1.48 -1.48; Ru -1.48 -1.48 1.48; Ru 1.48 1.48 -1.48; Ru 1.48 1.48 1.48; Ru 1.48 -1.48 -1.48; Ru 1.48 -1.48 1.48; Si 0.00 0.00 2.88; Si 0.00 0.00 -2.88; Si 0.00 2.88 0.00; Si -2.88 0.00 0.00; Si 0.00 -2.88 0.00; Si 2.88 0.00 0.00"}}, "added, as an interstitial": {"solution energy, eV": {"r²SCAN": 6.99, "PBEsol": 6.8, "RPBE": 6.25, "optB86b-vdW": 6.35}, "agreement": "r²SCAN, PBEsol, RPBE and optB86b-vdW put it from 6.25 to 6.99 eV, a spread of 11% of r²SCAN's value.", "in r²SCAN": {"form": "The guest is on a site of Si, 0.16 Å from its centre. An atom of Si (2.6 Å from the guest) lies off the sites, 2.13 Å from an atom of Si.", "guest's nearest atoms' distances, Å": {"Ru": [2.6, 2.6, 2.61, 2.61, 2.64, 2.64, 2.67, 2.67], "Si": [2.63, 2.67, 2.96, 2.97, 2.97, 2.99, 3.0]}, "guest's moment, μB": 2.78, "relaxation volume, Å³": 25.6, "atoms around the guest (x y z from it, Å)": "Ru 1.37 -1.50 -1.62; Ru 1.37 1.50 -1.62; Ru -1.61 -1.54 1.35; Ru -1.61 1.54 1.35; Si 1.33 0.00 2.26; Ru 1.37 -1.91 1.21; Ru 1.37 1.91 1.21; Ru -1.58 -1.48 -1.57; Ru -1.58 1.48 -1.57; Si 2.67 0.00 -0.02; Si -0.09 0.00 -2.96; Si -0.18 2.96 -0.18; Si -0.18 -2.96 -0.18; Si -2.98 0.00 -0.11; Si -0.69 0.00 2.91", "strain energy of the fixed cell, eV": 0.43}}}, "compared": {"Ru-rich (where Si vacancies cost nothing)": {"lowest of these sites": {"r²SCAN": "Ru site", "PBEsol": "Ru site", "RPBE": "Ru site", "optB86b-vdW": "Ru site"}, "each route's highest saddle over the guest on its lowest site, eV": {"as an interstitial": {"r²SCAN": 7.22, "PBEsol": 6.54, "RPBE": 6.25, "optB86b-vdW": 6.22}, "by Ru vacancies": {"r²SCAN": 4.84, "PBEsol": 5.29, "RPBE": 4.53, "optB86b-vdW": 4.87}, "by Si vacancies": {"r²SCAN": 4.31, "PBEsol": 3.99, "RPBE": 3.75, "optB86b-vdW": 3.77}}, "lowest of these routes": {"r²SCAN": "by Si vacancies", "PBEsol": "by Si vacancies", "RPBE": "by Si vacancies", "optB86b-vdW": "by Si vacancies"}}, "Si-rich": {"lowest of these sites": {"r²SCAN": "Ru site", "PBEsol": "Ru site", "RPBE": "Ru site", "optB86b-vdW": "Ru site"}, "each route's highest saddle over the guest on its lowest site, eV": {"as an interstitial": {"r²SCAN": 7.48, "PBEsol": 7.47, "RPBE": 6.72, "optB86b-vdW": 6.82}, "by Ru vacancies": {"r²SCAN": 4.57, "PBEsol": 4.37, "RPBE": 4.06, "optB86b-vdW": 4.26}, "by Si vacancies": {"r²SCAN": 5.12, "PBEsol": 6.76, "RPBE": 5.17, "optB86b-vdW": 5.58}}, "lowest of these routes": {"r²SCAN": "by Ru vacancies", "PBEsol": "by Ru vacancies", "RPBE": "by Ru vacancies", "optB86b-vdW": "by Ru vacancies"}}}, "notes_on_the_results": {"doubts": ["In r²SCAN the guest and a vacancy on the Ru sites still repel by 0.29 eV when 5.05 Å apart. If that comes from the cell's size, that site's solution, binding and activation energies are off by up to as much.", "The route as an interstitial has doubts, which its own record lists.", "The route by Ru vacancies has doubts, which its own record lists."]}, "run_times": ["r²SCAN relaxation of the perfect supercell, in our DFT code (108 atoms): 90 s on 16 vCPUs (Intel Xeon).", "r²SCAN single points at the full cutoff, on the fine mesh with a search for lower electronic states, and on the coarse mesh, in our DFT code, 7 runs (108 to 109 atoms): 30 to 50 s each on one H100.", "single points in PBEsol, RPBE, optB86b-vdW, in our DFT code, 4 runs (108 to 109 atoms): 10 to 46 s each on one H100.", "relaxations of a reference crystal or molecule in each functional, in our DFT code, 8 runs (2 to 8 atoms): 6 to 24 s each on 8 vCPUs (AMD EPYC).", "a search for single sites' forms with the learned potential PET-OMat-S 1.0, which only proposes structures, 2 runs (108 atoms): 74 to 80 s each on 4 vCPUs (AMD EPYC).", "r²SCAN relaxations of one site, in our DFT code, 2 runs (108 atoms): 132 to 217 s each on 8 vCPUs (AMD EPYC 9755, Intel Xeon 6975P-C).", "a search for forms and paths with the learned potential PET-OMat-S 1.0, which only proposes structures (109 atoms): 1,354 s on 8 vCPUs (Intel Xeon).", "a stretch of the search for the lowest path, which is many r²SCAN relaxations and elastic bands, in our DFT code (109 atoms): 261 s on one H100."]}